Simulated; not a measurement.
{"material": "amorphous Zr₆₅Co₃₅", "nominal_atomic_percent": {"Co": 35.0, "Zr": 65.0}, "how_its_cells_were_made": "The learned potential PET-OMat-S 1.0 cooled 6 melts of about 99 atoms (starting temperature 1800 to 2100 K) at 14 to 16 K/ps, with its pressure corrected to DFT's, to 45% of their starting temperature, and then to 300 K in a few ps. VASP, in r²SCAN at one k-point, with collinear spin from a ferromagnetic start, then relaxed each glass's atoms and volume at 0 K. So fast a quench leaves more disorder than a real glass has, and the composition may really crystallise or unmix.", "cell": "Number 3 of 6. One cell's values scatter about the glass's.", "atoms_in_the_cell": {"Co": 36, "Zr": 66}, "structure": {"method": "A learned potential's quench, relaxed in r²SCAN by VASP.", "cubic_cell_side_angstrom": 12.329, "positions_angstrom": {"Co": [[5.16, 5.81, 2.18], [9.04, 4.04, 10.99], [0.12, 1.9, 5.38], [0.52, 7.0, 10.91], [6.82, 7.63, 11.48], [6.57, 9.73, 2.75], [5.65, 1.03, 7.81], [3.34, 10.38, 5.46], [10.78, 10.66, 0.95], [3.35, 3.93, 1.36], [2.11, 6.35, 4.44], [3.07, 6.09, 9.66], [8.25, 3.25, 5.51], [5.63, 2.31, 4.02], [8.66, 10.31, 4.41], [10.8, 9.01, 10.96], [2.47, 9.24, 1.49], [9.03, 4.99, 3.3], [6.48, 3.5, 11.45], [6.26, 12.18, 3.58], [9.52, 11.56, 6.49], [3.1, 10.07, 9.81], [2.57, 2.2, 4.75], [6.11, 0.71, 10.51], [9.76, 1.52, 9.65], [6.62, 9.07, 7.88], [8.74, 6.84, 8.06], [1.8, 2.78, 9.88], [12.29, 5.76, 0.92], [0.65, 1.28, 3.07], [12.04, 0.1, 6.79], [7.63, 4.6, 7.26], [9.84, 6.85, 1.76], [11.48, 0.44, 11.5], [5.28, 5.44, 8.44], [12.06, 2.89, 8.02]], "Zr": [[1.56, 8.21, 8.96], [4.39, 0.4, 5.58], [10.25, 6.38, 11.24], [7.85, 11.81, 8.49], [0.54, 10.51, 11.04], [1.52, 12.09, 4.78], [4.57, 7.52, 4.0], [7.48, 0.65, 5.56], [10.29, 4.21, 1.22], [1.83, 4.72, 11.75], [10.87, 10.93, 8.66], [10.66, 9.35, 3.23], [2.44, 6.46, 1.9], [10.65, 0.01, 4.34], [8.4, 8.8, 9.78], [3.6, 8.43, 6.73], [11.78, 9.81, 6.05], [6.17, 9.99, 5.36], [6.03, 0.3, 1.1], [3.27, 5.52, 6.84], [4.24, 2.25, 11.89], [8.77, 8.75, 0.58], [10.9, 1.15, 1.48], [8.26, 2.19, 2.87], [6.4, 6.8, 6.61], [11.46, 3.22, 10.93], [3.4, 11.21, 12.18], [2.78, 8.05, 11.67], [10.02, 4.52, 8.5], [9.97, 1.73, 7.04], [5.87, 3.37, 1.69], [5.03, 7.91, 9.53], [6.73, 4.92, 4.12], [0.58, 7.17, 6.14], [7.36, 2.63, 9.01], [9.53, 5.86, 5.7], [1.59, 8.94, 3.86], [11.72, 6.28, 3.35], [3.7, 4.31, 3.94], [0.82, 5.13, 8.82], [5.4, 8.29, 1.11], [8.49, 11.46, 2.18], [6.26, 10.49, 11.19], [0.29, 0.85, 9.34], [7.67, 5.71, 0.73], [1.81, 11.03, 7.67], [10.66, 3.19, 4.18], [0.42, 4.34, 5.85], [2.17, 2.18, 7.21], [8.36, 1.84, 11.96], [11.01, 7.68, 8.52], [4.84, 5.5, 11.81], [12.14, 8.26, 0.83], [3.57, 0.57, 9.55], [8.87, 9.01, 6.59], [0.8, 11.34, 1.77], [3.38, 1.36, 2.49], [7.87, 7.73, 3.5], [1.37, 1.45, 12.25], [9.39, 11.36, 11.27], [5.47, 3.25, 6.46], [0.98, 3.65, 2.43], [4.96, 10.79, 8.21], [7.35, 5.66, 9.85], [4.18, 10.62, 2.94], [4.2, 3.55, 9.33]]}}, "density": {"method": "The volume that VASP's r²SCAN gave after the learned potential's quench.", "known_error": "Against 31 measured amorphous metals it was 3% high on average, and its root-mean-square error in a change was 9%.", "g_per_cm3": 7.21}}